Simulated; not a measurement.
{"formula": "Na5Pr4Si4O16F", "space_group": "I-4", "property": "point defect", "of": {"defect": "O on F's site"}, "method": {"name": "HSE06 supercell at one k-point, with the atoms held where r²SCAN left them after a search in PBEsol, and corrected for its size", "program": "VASP 6.6.1, with our DFT code for the band gap and the permittivities, and pydefect 0.10.1 for the correction"}, "notes": ["Only the nearest neighbours are listed, so longer bonds may be left out.", "The remaining notes are on the crystal's structure and ground state.", "Pr is calculated as trivalent, with its 4f electrons held in the core, so their moment and levels are left out. Its PAW file is pslibrary's, regenerated with an added f projector that was set by agreement with VASP.", "Pr's filled 4f level can really lie above the anions' bands, and narrow the gap greatly.", "The gap in r²SCAN is usually too narrow, unless a real 4f level lies inside it."], "caution": "Some of these results are doubtful; see the notes after them.", "values": {"host_band_gap_eV": 6.24, "stable_charges": [1, 0, -1], "transition_levels": [{"charges": "+1/0", "above_valence_band_eV": 1.46, "below_conduction_band_eV": 4.78}, {"charges": "0/-1", "above_valence_band_eV": 1.96, "below_conduction_band_eV": 4.28}]}, "structure": {"cell": {"a": 12.019, "c": 5.495}, "sites": [["Na", "2a", 0, 0, 0], ["Na", "8g", 0.0885, 0.3947, 0.4839], ["Pr", "8g", 0.1177, 0.8155, 0.48], ["Si", "8g", 0.1008, 0.2478, 0.991], ["O", "8g", 0.0371, 0.2183, 0.7378], ["O", "8g", 0.0452, 0.1832, 0.22], ["O", "8g", 0.1052, 0.3825, 0.0333], ["O", "8g", 0.2018, 0.7715, 0.0493], ["F", "2b", 0, 0, 0.5]], "relaxed_in": "r²SCAN", "starting_structure": "a calculated one from the Materials Project"}, "ground_state": {"method": "r²SCAN", "program": "our DFT code", "energy_above_hull_meV_per_atom": 0, "magnetic_order_without_4f_moments": "none"}, "notes_on_the_results": {"notes": ["Charges from +3 to −1 were calculated, in a supercell of 90 atoms whose images lie 11.8 Å apart. There, at one mean-value k-point, away from Γ, VASP relaxed about 22 defect structures with PBEsol, and then, with r²SCAN, the best at each charge that the defect held. A relaxation stops, often at its first step in the second functional, once it is predicted to gain under 4 meV more in the first or 8 meV in the second, and that gain is counted. One that runs out of steps may have up to 50 meV left. The size correction (after Kumagai and Oba) uses a static permittivity of 10.5 to 16.8 by axis.", "VASP then ran HSE06 on four of the defect's structures and on the perfect cell, with the atoms held. Those are the states that were stable in r²SCAN or might become so, and the hybrid hasn't tested any other charge. The valence-band top is the perfect cell's highest level, moved by r²SCAN's step from its k-point to the true top, and the gap of 6.2 eV is HSE06's by our DFT code. The 4f electrons of Pr are held in the core, so any band edge, level or trapping that they would bring is left out.", "As the Fermi level rises through the gap, the defect's charge goes from +1 to 0, then −1. (+1/0) lies 1.46 eV above the valence-band top and 4.78 eV below the conduction-band bottom. (0/−1) lies 1.96 eV above the valence-band top and 4.28 eV below the conduction-band bottom.", "At a charge of −1, it has 2 Na at 2.53 Å, 4 Pr at 2.53 Å and 8 O at 2.81 to 3.05 Å, where F had 4 Pr at 2.63 Å, 8 O at 2.74 to 2.97 Å and 2 Na at 2.75 Å. At a charge of 0, with one unpaired electron and 85% of the atoms' spin on one O, it has 4 Pr at 2.62 Å, 8 O at 2.73 to 2.99 Å and 2 Na at 2.87 to 2.91 Å, where F had 4 Pr at 2.63 Å, 8 O at 2.74 to 2.97 Å and 2 Na at 2.75 Å. At a charge of +1, it has 4 O at 1.50 to 3.09 Å, 1 Na at 2.25 Å and 2 Pr at 2.47 Å, where F had 4 Pr at 2.63 Å, 8 O at 2.74 to 2.97 Å and 2 Na at 2.75 Å (of which 1 Na is now 4.35 Å away, 2 Pr are now 3.79 to 3.91 Å away and 4 O are now 3.31 to 4.49 Å away), and lies 1.7 Å off the site.", "At a charge of +2, HSE06 leaves a force of 1.3 eV/Å, net of any in the perfect cell, on an atom of a localised state that misses being stable by 0.08 eV, so that state might gain up to some tenths of an eV by relaxing.", "At a charge of +3 at least one starting structure didn't settle, or rearranged the whole cell, and is left out. A real Pr ion may take a hole itself, and turn tetravalent, so a state or level that has holes on other atoms may not be real.", "HSE06 often makes so wide a gap too narrow, by a few tenths of an eV or, in the widest, by over 2 eV, so levels may lie further from one edge or both than is given, and one just inside the true gap may be missed.", "At positive charges the search also started with this O bonded to a neighbouring atom. Where that left a charge with several likely forms, r²SCAN relaxed each, and chose among them. A lower form that none of the starts leads to isn't ruled out."], "on_the_method": {"known_error": "This sort of defect wasn't checked systematically, but donors' levels deeper than 0.1 eV were 0.3 eV from measured ones on average, and anion vacancies' 0.5 eV."}}, "run_times": {"this_property": ["Our DFT code, r²SCAN single point (30 atoms, 24 k-points): 25 s on 4 vCPUs (Intel Xeon).", "Our DFT code, HSE06 single point with band energies (30 atoms, 24 k-points, bands at 1 k-point): 79 s on 16 vCPUs (AMD EPYC).", "Our DFT code, r²SCAN single point with band energies (30 atoms, 81 k-points, bands at 4 k-points): 14 s on 16 vCPUs (Intel Xeon).", "Our DFT code, r²SCAN DFPT Γ-point phonons, permittivity and Born charges with their ground state (30 atoms, 24 k-points): 25 min on 16 vCPUs (Intel Xeon).", "pydefect, finite-size charge corrections, 26 runs: 2 to 6 s each on 4 vCPUs, summing to 74 s.", "Its runs, timed or not, include those on the perfect crystal, and the semilocal search for the defect's structures."]}}